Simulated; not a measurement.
{"stack_from_the_bottom_up": "NiAl(110) | about 15 O atoms per nm² | NiAl(110)", "subject": "The electrical resistance and the adhesion of a join that holds foreign atoms, such as an etch, a precursor or the air leaves, as at the floor of a via in a chip's wiring.", "series": ["Conductors on both sides of about 15 O atoms per nm² (what changes is the conductor)", "NiAl(110) | about 15 O atoms per nm² | another conductor (what changes is that conductor, and with it the match of the lattices)", "O between two crystals of NiAl(110) (what changes is its amount)"], "method": {"structure": "Plane-wave PAW r²SCAN in our DFT code, at 0 K, with a smooth cutoff centred on 540 eV and no spin–orbit coupling. The slab has 119 atoms and 58 Å², with vacuum beyond it and a dipole correction. Its crystals share one plane lattice, at which each bulk was relaxed along the normal. Each lead's outer planes keep that bulk's spacing, and the upper ones move as one block. The rest was relaxed with 12 k-points in the plane and 0.2 eV of Gaussian smearing, without spin.", "search": "The learned potentials PET-MAD-XS and PET-MAD proposed forms, in 2,970 relaxations and short anneals. Those varied each crystal's translation and twin, the foreign atoms' places, those of a compound's unlike atoms, and the number of each lead's atoms at its face (by whole formula units), which come from or go to its bulk. The first, independent searches ended 0.04, 0.22, 0.70 and 1.53 J/m² over PET-MAD's lowest, and others went on from their forms, so a lower one may well exist. r²SCAN relaxed 12 forms, and the lowest that kept both leads' crystals whole is given. The faces, their orientation and the repeat were chosen, and the foreign atoms were kept at the join and from forming a gas's molecules, so their loss wasn't tried.", "resistance": "Landauer transmission at zero bias between two semi-infinite perfect crystals, from plane-wave PAW DFT in our DFT code, in r²SCAN, PBEsol and LAK (the meta-GGA of Lebeda, Aschebrock and Kümmel), all on one structure. The junction's potential comes from a slab of 219 atoms, with about 15 Å or more of each crystal, k-points that span 38 Å or more, a Gaussian smearing of 0.1 eV and no search for lower electronic states. Each crystal's potential comes from a bulk run of its own. The plane waves fade out smoothly around 540 eV in r²SCAN, 510 eV in PBEsol and 570 eV in LAK. The conductance per area, G, is averaged over the electrons' energies at 300 K, with the atoms at rest, and is summed over 642 inequivalent k-points in r²SCAN, which the program refined. With G₁ and G₂ the perfect crystals' ballistic conductances, the specific resistance is 1/G − (1/G₁ + 1/G₂)/2, a formula that takes the arriving electrons' directions to be randomised. 1 fΩ m² is 10⁻¹⁵ Ω m².", "adhesion": "The work of separation is the least that was found for a cut at the join, with the foreign atoms free to take any place on either face, so a fast crack may need more. The leads' atoms only relax after each such move, though that can rebuild a face. None comes from or goes to the bulk on parting, so the faces keep any vacancies of the join. The potentials relaxed 744 partings, and r²SCAN their best 2. Those came from two independent searches, whose works differed by 0.10 J/m² (4.8%). They tried other places for the foreign atoms only in cuts that ran among them or within about a plane of the nearest, though then from any depth, and only relaxed the other cuts. Each half keeps the stack's plane lattice, and was shaken and relaxed by r²SCAN, with no other search for reconstructions. The energies are single points with 30 k-points and 0.15 eV of smearing, extrapolated to none, each with a search for lower electronic states, which tries other magnetic orders in r²SCAN only. PBEsol and RPBE use r²SCAN's structures, scaled evenly to their own mean volume of the two leads."}, "checks_and_errors": {"resistance": "This method missed its lab check. On sharp joins of 27 pairs of elemental metals, the main method differed from the resistances measured in cold, mostly sputtered multilayers by a factor of 1.8 on average, with 16 too high, and several off by over threefold. A magnet counted by a quarter of the sum of its two spins' resistances. Without the 4 pairs that mix most in those samples the mean factor was 1.6. Where two pairs' measurements differ by over 75%, it ordered them rightly 83% of the time. Through a layer of h-BN it was many orders of magnitude under the one measurement, whose transferred sheet may not have been in clean contact. We found no usable measurement for a conducting liner, a residue or a compound's join. As a second code, SIESTA with TBtrans repeated 88 of our smaller junctions in PBEsol, on the same structures and by the same formula. Of those, 53 had a liner or residue, and 81 were drawn at random. It gave no result on 2 more. It hadn't finished 2 more. Our DFT code's whole resistance differed from SIESTA's by a median 1.9%, and by at most 17%.", "adhesion": "Works of adhesion missed our lab check, on 12 similar pairs, nearly all with Cu. Clean cells at 0 K differed from the measurements, most of which were made hot, by 99% of their size on average (10 too high).", "our_tests_of_these_stacks": "In 12 stacks, longer leads with refined k-points moved the resistance by under 4%, but by 9% through graphene. In eight, denser k-points moved the work by under 1%. The structure is far less sure. Nearly tied forms have differed twofold in resistance. In ten such joins a repeat of 1.6 to 2 times the area, with nearly the same amount, changed the resistance by a median 11% and by up to 33%. It changed the work by a median 11% and by up to 43%, except that the weakest join's doubled. Those changes include any misses of the searches. In 12 drawn at random, a search of twice the effort from another seed ended over 0.01 J/m² lower twice and higher twice, by up to 0.09 J/m² (about 4% of a typical work). ", "limits": "A join with foreign atoms is in the lowest form that was found with the conductors' faces free to rearrange, and not as a process would leave it. Leads of one conductor are aligned or twinned, so their clean join has no ordinary grain boundary and little or no resistance, whereas two conductors' has its own. The repeat is too small for wide islands. Semilocal functionals can make an oxide or a halide conduct too well."}, "layers_in_r²SCAN": {"lower NiAl": {"crystal": "CsCl type", "surface_cells": 5, "principal_strains_in_the_plane_percent": [0.0, 0.0], "strain_along_the_normal_percent": 0.0}, "O": {"atoms": {"O": 9}, "atoms_per_nm2": 15.5, "range_of_their_heights_A": 0.28}, "upper NiAl": {"crystal": "CsCl type", "surface_cells": 5, "principal_strains_in_the_plane_percent": [0.0, 0.0], "strain_along_the_normal_percent": 0.0, "least_angle_between_its_closest_rows_and_those_of_the_crystal_below_deg": 0}, "the_conductor's_atoms_at_the_join_beyond_two_perfect_faces": 10}, "resistance": {"by_method": {"r²SCAN": {"specific_resistance_fOhm_m2": 9.15, "conductance_per_fOhm_m2": 0.09878, "perfect_crystal's_ballistic_conductance_per_fOhm_m2": 1.03, "percent_of_channels_reflected": 90.4, "program's_estimate_of_the_k_sum's_error_in_the_conductance_percent": 0.9}, "PBEsol": {"specific_resistance_fOhm_m2": 7.68, "conductance_per_fOhm_m2": 0.1157, "perfect_crystal's_ballistic_conductance_per_fOhm_m2": 1.03, "percent_of_channels_reflected": 88.8, "change_in_the_resistance_on_every_other_k_point_percent": -2.6}, "LAK": {"specific_resistance_fOhm_m2": 9.97, "conductance_per_fOhm_m2": 0.09142, "perfect_crystal's_ballistic_conductance_per_fOhm_m2": 1.03, "percent_of_channels_reflected": 91.1, "program's_estimate_of_the_k_sum's_error_in_the_conductance_percent": 0.9}}, "range_across_methods_as_percent_of_their_mean": 25.6, "what_it_adds_to_a_via_of_10_by_10_nm_in_r²SCAN_ohm": 91.5}, "adhesion": {"the weakest cut": {"work_of_separation_J_m2": {"r²SCAN": 2.19, "PBEsol": 2.21, "RPBE": 1.51}, "O_atoms_on_each_half": {"lower": 9, "upper": 0}, "outer_layers_of_each_relaxed_half_ending_at_its_face": {"lower": "9 Al + 8 O (over 2.3 Å) / 1 O", "upper": "5 Al + 5 Ni / 7 Ni + 3 Al / 1 Al"}, "work_functions_of_the_parted_faces_in_r²SCAN_eV": {"lower half": 4.47, "upper half": 4.35}}}, "other_low_forms": [{"r²SCAN_energy_over_the_given_form_J_m2": 0.018, "r²SCAN_specific_resistance_fOhm_m2": 10.8}, {"r²SCAN_energy_over_the_given_form_J_m2": 0.02, "r²SCAN_specific_resistance_fOhm_m2": 9.87}], "with_copper_for_comparison": {"Cu(111) | about 15 O atoms per nm² | Cu(111)": {"specific_resistance_fOhm_m2": {"r²SCAN": 2.24, "PBEsol": 2.09, "LAK": 2.35}, "work_of_separation_J_m2": {"r²SCAN": 0.81, "PBEsol": 0.86}, "notes": ["On parting, 12 Cu of the leads moved by over 1 Å (up to 3.9), and the work includes whatever that rebuilding gains."]}}, "bonds_and_charges_in_r²SCAN": {"O": {"its_atoms": {"O": {"atoms": 9, "mean_bader_charge_e": -1.76}}, "their_neighbours": {"O-O": {"shortest_A": 2.36}, "O-Al": {"shortest_A": 1.76, "within_2.24_A": {"for_each_atom": 3.4, "mean_A": 1.86}}, "O-Ni": {"shortest_A": 2.96}}, "the_leads'_atoms_that_it_touches_beyond_that_range": {"Al": {"atoms": 10, "mean_bader_charge_e": 2.23}}}, "the leads' deeper relaxed planes": {"lower NiAl": {"Al": {"atoms": 10, "mean_bader_charge_e": 1.94}, "Ni": {"atoms": 10, "mean_bader_charge_e": -1.73}}, "upper NiAl": {"Ni": {"atoms": 10, "mean_bader_charge_e": -1.79}, "Al": {"atoms": 10, "mean_bader_charge_e": 1.94}}}, "net_bader_charge_e_per_nm2": {"O": -27.3}}, "notes": ["From the bottom up, the repeat's layers of atoms around the O are 8 Ni + 2 Al / 5 Al / 9 O / 5 Al / 7 Ni + 3 Al, with 2.0, 1.0, 0.9 and 2.1 Å between their mean heights. The plane there that the fewest bonds between the leads' atoms cross has 5% as many as in the lower crystal, counting a bond as fading from 2.55 to 2.85 Å.", "On parting, 3 Al of the leads moved by over 1 Å (up to 1.6), and the work includes whatever that rebuilding gains.", "r²SCAN found moments of up to 0.4 μB in the upper half, counting the slab's far faces. The other methods' single points lost them, so those moments may be an artefact of r²SCAN."], "structure": {"about": "The relaxed slab. Its first 20 atoms and its next 20 are perfect crystal, which the lower and the upper lead continue.", "cell_A": [[7.0148, 0.0, 0.0], [2.3382, 8.267, 0.0], [0.0, 0.0, 37.0]], "atoms_A": [["Al", 7.015, 2.48, 8.525], ["Al", 2.338, 5.787, 8.525], ["Al", 2.338, 0.827, 8.525], ["Al", 4.676, 4.133, 8.525], ["Al", 7.015, 7.44, 8.525], ["Ni", 4.676, 1.653, 8.525], ["Ni", 7.015, 4.96, 8.525], ["Ni", 0.0, 0.0, 8.525], ["Ni", 2.338, 3.307, 8.525], ["Ni", 4.676, 6.614, 8.525], ["Al", 5.846, 0.827, 6.5], ["Al", 1.169, 4.133, 6.5], ["Al", 3.507, 7.44, 6.5], ["Al", 3.507, 2.48, 6.5], ["Al", 5.846, 5.787, 6.5], ["Ni", 3.507, 0.0, 6.5], ["Ni", 5.846, 3.307, 6.5], ["Ni", 8.184, 6.614, 6.5], ["Ni", 1.169, 1.653, 6.5], ["Ni", 3.507, 4.96, 6.5], ["Ni", 2.435, 5.81, 26.669], ["Ni", 2.435, 0.849, 26.669], ["Ni", 4.774, 4.156, 26.669], ["Ni", 7.112, 7.463, 26.669], ["Ni", 7.112, 2.503, 26.669], ["Al", 4.774, 6.636, 26.669], ["Al", 4.774, 1.676, 26.669], ["Al", 7.112, 4.983, 26.669], ["Al", 0.097, 0.023, 26.669], ["Al", 2.435, 3.329, 26.669], ["Ni", 3.604, 7.463, 28.694], ["Ni", 3.604, 2.503, 28.694], ["Ni", 5.943, 5.81, 28.694], ["Ni", 5.943, 0.849, 28.694], ["Ni", 1.266, 4.156, 28.694], ["Al", 3.604, 0.023, 28.694], ["Al", 5.943, 3.329, 28.694], ["Al", 8.281, 6.636, 28.694], ["Al", 1.266, 1.676, 28.694], ["Al", 3.604, 4.983, 28.694], ["Al", 4.716, 6.295, 18.32], ["Al", 4.357, 3.608, 16.477], ["Al", 2.259, 0.921, 16.512], ["Al", 5.873, 0.889, 14.575], ["Al", 2.301, 5.444, 16.486], ["Ni", 8.234, 6.688, 14.55], ["Ni", 3.451, 2.46, 14.524], ["Ni", 3.572, 4.96, 14.459], ["Ni", 5.989, 8.214, 14.669], ["Ni", 1.207, 4.208, 14.557], ["Al", 2.345, 5.798, 12.608], ["Al", 2.357, 0.818, 12.712], ["Al", 4.664, 4.106, 12.536], ["Al", 7.029, 7.45, 12.56], ["Al", 7.023, 2.522, 12.535], ["Ni", 7.016, 4.977, 12.511], ["Ni", 0.013, 0.012, 12.541], ["Ni", 2.326, 3.314, 12.494], ["Ni", 4.699, 6.604, 12.56], ["Ni", 4.69, 1.653, 12.53], ["Al", 1.171, 4.132, 10.523], ["Al", 3.516, 7.439, 10.549], ["Al", 3.503, 2.478, 10.534], ["Al", 5.845, 5.796, 10.542], ["Al", 5.849, 0.824, 10.544], ["Ni", 5.842, 3.308, 10.524], ["Ni", 8.197, 6.611, 10.554], ["Ni", 1.187, 1.632, 10.572], ["Ni", 3.499, 4.968, 10.548], ["Ni", 3.492, 0.012, 10.581], ["Ni", 1.224, 1.638, 20.656], ["Ni", 3.634, 2.498, 20.611], ["Ni", 3.668, 7.434, 20.574], ["Ni", 8.305, 6.668, 20.725], ["Ni", 5.877, 5.805, 20.612], ["Al", 1.965, 2.836, 18.665], ["Al", 0.15, 0.083, 18.353], ["Al", 3.6, 0.017, 20.628], ["Al", 7.618, 5.561, 18.714], ["Al", 4.829, 1.93, 18.536], ["Ni", 7.111, 2.527, 22.697], ["Ni", 2.453, 5.776, 22.704], ["Ni", 2.444, 0.839, 22.668], ["Ni", 4.772, 4.156, 22.61], ["Ni", 7.091, 7.496, 22.684], ["Al", 2.423, 3.286, 22.599], ["Al", 4.765, 6.635, 22.629], ["Al", 4.779, 1.686, 22.636], ["Al", 7.125, 5.038, 22.588], ["Al", 0.102, 0.019, 22.508], ["Ni", 1.267, 4.16, 24.636], ["Ni", 3.586, 7.468, 24.624], ["Ni", 3.602, 2.508, 24.653], ["Ni", 5.952, 5.814, 24.648], ["Ni", 5.963, 0.85, 24.626], ["Al", 3.614, 4.979, 24.657], ["Al", 3.601, 0.028, 24.661], ["Al", 5.94, 3.338, 24.652], ["Al", 8.281, 6.643, 24.66], ["Al", 1.269, 1.673, 24.663], ["O", 5.496, 0.585, 17.625], ["O", 6.332, 6.241, 17.615], ["O", 0.882, 1.739, 17.579], ["O", 3.799, 5.046, 17.405], ["O", 1.25, 4.216, 17.562], ["O", 3.325, 2.259, 17.486], ["O", 5.696, 3.231, 17.615], ["O", 4.122, 7.811, 17.617], ["O", 8.756, 6.676, 17.687], ["Al", 5.918, 5.777, 14.601], ["Ni", 1.277, 4.154, 20.656], ["Al", 3.529, 5.015, 20.6], ["Ni", 3.576, 7.532, 14.57], ["Al", 6.033, 3.308, 20.624], ["Ni", 5.878, 0.878, 20.598], ["Al", 7.293, 7.443, 16.669], ["Ni", 5.842, 3.344, 14.502], ["Ni", 1.093, 1.794, 14.515], ["Al", 7.146, 3.079, 16.567]]}, "run_times": ["r²SCAN relaxation of a bulk crystal, in our DFT code (2 atoms): 10 s on 8 vCPUs (AMD EPYC).", "r²SCAN relaxation of the bulk crystals on their common plane lattice, in our DFT code (2 atoms): 14 s on 8 vCPUs (AMD EPYC).", "search for the stack's forms with the learned potentials PET-MAD-XS and PET-MAD, 10 runs (109 to 121 atoms): 1,115 to 4,934 s each on 16 vCPUs (AMD EPYC, Intel Xeon).", "r²SCAN relaxation of the stack, in our DFT code, 11 runs (117 to 121 atoms): 13 to 22 s each on one H200.", "r²SCAN single point of a strained bulk crystal, in our DFT code (2 atoms): 20 s on 8 vCPUs (AMD EPYC).", "r²SCAN relaxation of the stack, in our DFT code (119 atoms): 19 s on one H100.", "r²SCAN single point, in our DFT code, 6 runs (51 to 119 atoms): 28 to 101 s each on one H200.", "search for the weakest cut with the learned potentials PET-MAD-XS and PET-MAD, 2 runs (119 atoms): 379 to 499 s each on 16 vCPUs (AMD EPYC).", "r²SCAN relaxation of one of the parted halves, in our DFT code, 5 runs (51 to 68 atoms): 8 to 11 s each on one H200.", "PBEsol relaxation of a bulk crystal, in our DFT code (2 atoms): 11 s on 8 vCPUs (AMD EPYC).", "PBEsol single point, in our DFT code, 3 runs (51 to 119 atoms): 14 to 27 s each on one H200.", "RPBE relaxation of a bulk crystal, in our DFT code (2 atoms): 12 s on 8 vCPUs (AMD EPYC).", "RPBE single point, in our DFT code, 3 runs (51 to 119 atoms): 12 to 31 s each on one H200.", "r²SCAN transmission in our DFT code, 5 runs (219 atoms): 84 to 276 s each on one H200.", "PBEsol transmission in our DFT code (219 atoms): 63 s on one H200.", "LAK transmission in our DFT code, 2 runs (219 atoms): 96 to 373 s each on one H200."]}